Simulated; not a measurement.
{"formula": "NaZnF3", "space_group": "Cmcm", "property": "Bader charges", "method": {"name": "r²SCAN, with Bader's analysis of the density", "program": "our DFT code", "known_error": "In our tests on over 100 crystals, our DFT code's and VASP's mean charges of an element differed by 0.01 e in the median, and by about 0.3 e at most, in perchlorates, where our DFT code's match a calculation with all the electrons."}, "notes": ["A Bader charge is not an oxidation state: in a salt it's usually smaller, and in an alloy it also counts how the atoms share the space.", "Our own script averages the atoms' charges, and gives any maximum of the density on a bond between two like atoms of a non-metal or metalloid to those atoms.", "The remaining notes are on the crystal's structure and ground state.", "The gap of a halide in r²SCAN is typically 25 to 35% too narrow, by our tests."], "structure": {"cell": {"a": 3.034, "b": 10.03, "c": 7.408}, "sites": [["Na", "4c", 0, 0.2541, 0.25], ["Zn", "4a", 0, 0, 0], ["F", "4c", 0, 0.9229, 0.25], ["F", "8f", 0, 0.3697, 0.5598]], "relaxed_in": "r²SCAN", "starting_structure": "a calculated one from the Materials Cloud three-dimensional crystals database, as copied in the data set Massive Atomic Diversity"}, "values": {"mean_charges_e": {"Na": 0.91, "Zn": 1.5, "F": -0.8}, "mean_basin_volumes_Å3": {"Na": 7.8, "Zn": 8.5, "F": 13.3}}, "ground_state": {"method": "r²SCAN", "program": "our DFT code", "energy_above_hull_meV_per_atom": 13, "magnetic_order": "none"}, "notes_on_the_results": {"notes": ["The remaining notes are on the crystal's structure and ground state.", "The crystal lies 13 meV per atom above another structure of this formula, a measured one (COD 1546378) in space group Pnma."]}, "run_times": {"this_property": ["Our DFT code, r²SCAN single point with Bader charges (10 atoms, 400 k-points): 17 s on 4 vCPUs (AMD EPYC)."]}}